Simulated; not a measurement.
{"formula": "Ca2ZnSn", "space_group": "Amm2", "property": "plasma frequency and Fermi velocity", "method": {"name": "r²SCAN", "program": "The DFT code and BoltzTraP2 26.3.1", "known_error": "In our tests on 28 metals, its plasma frequencies missed the measured ones by 13% in the median and were mostly too high, most of all in the magnets Fe and FeSn, at 1.7 and 2.6 times the measured."}, "notes": ["BoltzTraP2 interpolated the bands from 288 irreducible k-points. The sums over the Fermi surface are at 300 K, without spin–orbit coupling. The plasma frequency is Drude's, unscreened. All electrons are taken to have one mean free path λ, which isn't calculated. Correlations that make electrons heavier are left out."], "caution": "The crystal's structure or ground state is in some doubt; see the notes after the results.", "values": {"plasma_frequency_eV": 2.91, "rms_fermi_velocity_1e5_m_per_s": 4.39, "resistivity_times_mean_free_path_1e-16_ohm_m2": 27.0, "lowest_plasma_frequency_eV": 2.6, "highest_plasma_frequency_eV": 3.09, "resistivity_times_mean_free_path_along_best_axis_1e-16_ohm_m2": 23.2, "resistivity_times_mean_free_path_along_worst_axis_1e-16_ohm_m2": 35.2}, "structure": {"cell": {"a": 4.456, "b": 4.551, "c": 11.294}, "sites": [["Ca", "2a", 0, 0, 0], ["Ca", "2b", 0.5, 0, 0.2819], ["Zn", "2a", 0, 0, 0.7091], ["Sn", "2b", 0.5, 0, 0.5721]], "relaxed_in": "r²SCAN", "starting_structure": "a calculated one from the Open Quantum Materials Database"}, "ground_state": {"method": "r²SCAN", "program": "dft", "energy_above_hull_meV_per_atom": 98, "magnetic_order": "none"}, "notes_on_the_results": {"notes": ["The plasma frequency is 3.09 eV along b, 3.01 along a and 2.60 along c, with a root mean square of 2.91. On their own k-mesh, these sums have 0.48 states per eV and atom at the Fermi level.", "The resistivity times λ is 23.2 × 10⁻¹⁶ Ω m² along b, 25.3 along a and 35.2 along c, with a harmonic mean of 27.0.", "The remaining notes are on the crystal's structure and ground state.", "Another structure of this formula, one from the Materials Project in space group Fm-3m, lies 33 meV per atom below the crystal."]}, "run_times": {"this_property": ["r²SCAN single point with band energies, 3 runs (4 atoms, 420 k-points): from 24 s (bands at 125 k-points) to 57 s (bands at 320 k-points) on 4 vCPUs (Intel Xeon), summing to 1.8 min.", "BoltzTraP2, band interpolation and Boltzmann transport, 2 runs (4 atoms, 4 bands): 4 s (125 irreducible k-points) and 5 s (288 irreducible k-points) on 4 vCPUs (AMD EPYC).", "Together these used 7.7 vCPU-minutes."]}}